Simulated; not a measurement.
{"formula": "CuGaS2", "space_group": "Pmn2_1", "property": "relaxed structure and formation energy", "method": {"name": "r²SCAN", "program": "dft", "known_error": "On compounds other than oxides and halides in our tests, it missed measured formation enthalpies by 0.06 eV per atom and volumes by 1.6% on average. Its competing phases and elements may have used any of our builds. Put on one zero, their energies agreed within 0.13 meV per atom in nine of ten, but about one magnetic run in fifty ended in another state."}, "notes": ["A learned potential took the relaxation's first steps, and DFT finished it. No distortion of lower symmetry was looked for, except any that an order of spins or orbitals brings, so the crystal may be unstable against one.", "The hull is built from a list of measured and predicted phases of these elements, in the same method. Most of those were relaxed by a learned potential and then loosely by DFT, which in a few left the potential's cell as it was.", "In our tests the cohesive energies of 22 transition metals missed by 0.4 eV per atom on average, and a compound carries its elements' errors in proportion.", "A label such as S1 counts that element's sites, in the structure's order.", "The formation energy is relative to fcc Cu, α-Ga and orthorhombic S₈.", "r²SCAN puts Cu's and Ag's filled d levels too high, so such a compound's gap is typically 0.6 to 1.1 eV too narrow, and can close."], "caution": "Some of these results are doubtful; see the notes after them.", "values": {"formation_energy_eV_per_atom": -0.63, "energy_above_hull_meV_per_atom": 82, "cohesive_energy_eV_per_atom": 3.79, "band_gap_eV": 0.0, "states_at_fermi_level_per_eV_per_atom": 0.005, "unenhanced_sommerfeld_coefficient_mJ_per_K2_per_mol_of_atoms": 0.013, "density_g_per_cm3": 4.36, "volume_Å3_per_atom": 18.79, "magnetic_order": "none", "dimensions_of_bonding": 3, "is_polar": true, "nearest_neighbours_Å": {"Ga–S": 2.19, "Cu–S": 2.27}, "neighbours": {"Cu": "4 S (2 at 2.27, 1 at 2.28 and 1 at 2.34 Å) [CuS₄ tetrahedron, angles 105 to 113°]", "Ga": "4 S (1 at 2.19, 1 at 2.35 and 2 at 2.37 Å) [GaS₄ tetrahedron, angles 106 to 114°]", "S1": "1 Cu at 2.34 Å and 3 Ga (1 at 2.35 and 2 at 2.37 Å)", "S2": "1 Ga at 2.19 Å and 3 Cu (2 at 2.27 and 1 at 2.28 Å)"}, "shortest_distances_of_other_pairs_Å": {"Cu–Ga": 3.59, "Cu–Cu": 3.74, "Ga–Ga": 3.78}, "lowest_mixture_of_other_formulas": [{"formula": "CuGa5S8", "space_group": "C2", "share_of_atoms": 0.5, "formation_energy_eV_per_atom": -0.787, "structure_is_by_analogy": true}, {"formula": "Cu2GaS3", "space_group": "Cc", "share_of_atoms": 0.429, "formation_energy_eV_per_atom": -0.585, "structure_is_from": "Alexandria"}, {"formula": "Cu", "share_of_atoms": 0.071}], "energy_above_that_mixture_meV_per_atom": 14}, "measured": ["Measured on CuGaS2 (chalcopyrite, I-42d): band gap 2.38 eV (298 K).", "Measured on CuGaS2 (chalcopyrite, I-42d): band gap 2.53 eV (298 K, direct).", "Measured on CuGaS2 (chalcopyrite, I-42d): band gap 2.43 eV.", "Measured on CuGaS2 (gallite, I-42d): density 4.35 g/cm³ (calculated from X-ray cell).", "Measured on CuGaS2 (gallite, chalcopyrite type, I-42d): density 4.37 g/cm³ (from X-ray cell).", "Measured on GaCuS2 (I-42d): volume 18.72 Å³/atom (diffraction)."], "structure": {"cell": {"a": 3.779, "b": 7.498, "c": 5.306}, "sites": [["Cu", "2a", 0, 0.1221, 0], ["Ga", "2a", 0, 0.6395, 0.0328], ["S", "2a", 0, 0.3724, 0.2639], ["S", "2a", 0, 0.8817, 0.2641]], "relaxed_in": "r²SCAN", "before_relaxation": {"source": "a calculated one from the Alexandria database", "space_group": "Pmn2_1", "cell": {"a": 3.824, "b": 7.573, "c": 5.354}, "sites": [["Cu", "2a", 0, 0.1209, 0], ["Ga", "2a", 0, 0.6394, 0.0365], ["S", "2a", 0, 0.3709, 0.2659], ["S", "2a", 0, 0.8827, 0.2674]]}}, "notes_on_the_results": {"notes": ["The states at the Fermi level are averaged over about 0.1 eV. The mesh of k-points doesn't resolve so few, so they and the Sommerfeld coefficient are only rough.", "Through its 4 S, Cu shares corners with 6 Cu (Cu–S–Cu 110 to 113°) and 6 Ga. Through its 4 S, Ga shares corners with 6 Cu and 6 Ga (Ga–S–Ga 106 to 110°).", "The crystal lies 82 meV per atom above another structure of this formula, a measured one (COD 9009886) in space group I-42d. That structure has a formation energy of −0.712 eV per atom and 18.6 Å³ per atom, and is listed with 8 atoms in its primitive cell. On its own mesh of k-points, that structure's gap is 1.2 eV in r²SCAN.", "No lower state came from starting with parallel spins.", "Any gap is under 0.05 eV, as the valence and conduction bands touch or nearly do. They are at most 0.01 eV apart."]}, "run_times": {"relaxation_and_ground_state": ["The learned potential PET-MAD, first guess at the structure, which DFT may not use (8 atoms): 16 s on 4 vCPUs (Intel Xeon).", "r²SCAN single point, 5 runs (8 atoms): from 12 s (210 k-points, light settings) to 28 s (600 k-points) on 4 vCPUs (AMD EPYC), summing to 95 s.", "r²SCAN relaxation (8 atoms, 240 k-points, 5 steps): 7 s on 16 vCPUs (AMD EPYC).", "r²SCAN single point with band energies, 2 runs (8 atoms, 320 k-points): 12 s (bands at 271 k-points) and 23 s (bands at 811 k-points) on 16 vCPUs (AMD EPYC).", "r²SCAN single point with band energies (8 atoms, 320 k-points, bands at 15 k-points): 15 s on 4 vCPUs (AMD EPYC).", "Together these used 20 vCPU-minutes."]}}